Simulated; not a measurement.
{"formula": "C12H11ClN2O3", "space_group": "P2_1", "property": "relaxed structure and formation energy", "method": {"name": "r²SCAN+rVV10", "program": "dft", "known_error": "On molecular and organic crystals with hydrogen in our tests, none with a Hubbard U, it put 14 formation energies 0.1 eV per atom below their measured enthalpies, and made volumes 5% too small, on average. Its competing phases and elements may have used any of our builds. Put on one zero, their energies agreed within 0.13 meV per atom in nine of ten, but about one magnetic run in fifty ended in another state."}, "notes": ["The hull is built from a list of measured and predicted phases of these elements, in the same method. Most of those were relaxed by a learned potential and then loosely by DFT, which in a few left the potential's cell as it was.", "The formation energy leaves out zero-point energy, which matters with so much hydrogen, and in our tests those of compounds rich in N–H bonds lay 0.06 to 0.19 eV per atom below their measured enthalpies.", "The cohesive energy is relative to free atoms, and not to free molecules.", "An organic compound can lie far above the hull and still keep, since its bonds change only over high barriers.", "The groups are judged by their atoms' distances, and leave out bonds to metals.", "A label such as C1 counts that element's sites, in the structure's order.", "The formation energy is relative to graphite, H₂ molecules, O₂ molecules, N₂ molecules and Cl₂ molecules.", "Our list of phases has no other structure of this formula, so none was compared.", "In a crystal of molecules, the gap in r²SCAN+rVV10 was typically 35 to 45% narrower than by G₀W₀ in our tests."], "values": {"formation_energy_eV_per_atom": -0.204, "energy_above_hull_meV_per_atom": 304, "cohesive_energy_eV_per_atom": 4.95, "band_gap_eV": 2.55, "gap_is_direct": false, "least_direct_gap_eV": 2.69, "density_g_per_cm3": 1.56, "volume_Å3_per_atom": 9.8, "magnetic_order": "none", "covalent_groups_of_non_metals_per_formula_unit": {"C12H9ClN2O2": 1, "H2O": 1}, "dimensions_of_bonding": 0, "is_polar": true, "nearest_neighbours_Å": {"H–O": 0.98, "H–N": 1.04, "C–H": 1.08, "C–O": 1.24, "C–N": 1.29, "C–C": 1.36, "C–Cl": 1.74}, "neighbours": {"C1, C3, C4, C5, C8 and C11": "1 H at 1.08 Å and 2 C at 1.36 to 1.42 Å (C–C–C 106 to 121°)", "C2": "2 C at 1.37 and 1.45 Å and 1 O at 1.37 Å", "C6": "2 C at 1.39 Å (121° apart) and 1 Cl at 1.74 Å", "C7": "1 O at 1.24 Å, 1 N at 1.35 Å and 1 C at 1.45 Å", "C9": "3 C (2 at 1.40 and 1 at 1.45 Å)", "C10": "1 H at 1.08 Å, 1 O at 1.35 Å and 1 C at 1.36 Å (O–C–C 110°)", "C12": "1 H at 1.09 Å, 1 N at 1.29 Å and 1 C at 1.45 Å (N–C–C 122°)", "H1, H2, H4, H5, H6, H8, H9 and H11": "1 C at 1.08 to 1.09 Å", "H3 and H10": "1 O at 0.98 Å, facing 1 O at 1.81 Å (O–H···O 174 to 176°)", "H7": "1 N at 1.04 Å, facing 1 O at 1.78 Å (N–H···O 167°)", "O1": "2 C at 1.35 and 1.37 Å (107° apart)", "O2": "1 C at 1.24 Å", "O3": "2 H at 0.98 Å (105° apart)", "N1": "1 H at 1.04 Å, 1 C at 1.35 Å and 1 N at 1.36 Å (C–N–N 120°)", "N2": "1 C at 1.29 Å and 1 N at 1.36 Å (C–N–N 115°)", "Cl": "1 C at 1.74 Å"}, "lowest_mixture_of_other_formulas": [{"formula": "C", "share_of_atoms": 0.397}, {"formula": "(NH4)2CO3·H2O", "space_group": "Pnma", "share_of_atoms": 0.293, "formation_energy_eV_per_atom": -0.855, "structure_is_from": "OQMD"}, {"formula": "NH4Cl", "space_group": "P-43m", "share_of_atoms": 0.207, "formation_energy_eV_per_atom": -0.706, "structure_is_from": "the Materials Project"}, {"formula": "H2O", "space_group": "R-3", "share_of_atoms": 0.103, "formation_energy_eV_per_atom": -1.067, "structure_is_from": "the Materials Project"}], "energy_above_that_mixture_meV_per_atom": 304}, "structure": {"cell": {"a": 4.444, "b": 12.057, "c": 10.644, "beta": 94.77}, "sites": [["C", "2a", 0.0544, 0, 0.0963], ["C", "2a", 0.0339, 0.2938, 0.4042], ["C", "2a", 0.0607, 0.274, 0.8912], ["C", "2a", 0.1163, 0.8139, 0.0175], ["C", "2a", 0.1224, 0.4595, 0.813], ["C", "2a", 0.1694, 0.9271, 0.011], ["C", "2a", 0.1706, 0.859, 0.5262], ["C", "2a", 0.1777, 0.3194, 0.2994], ["C", "2a", 0.1865, 0.3461, 0.8066], ["C", "2a", 0.2949, 0.1467, 0.3611], ["C", "2a", 0.3464, 0.224, 0.2718], ["C", "2a", 0.3815, 0.2994, 0.7178], ["H", "2a", 0.1035, 0.0877, 0.0912], ["H", "2a", 0.1024, 0.1857, 0.8844], ["H", "2a", 0.0964, 0.5401, 0.3959], ["H", "2a", 0.1626, 0.3972, 0.2497], ["H", "2a", 0.2124, 0.7579, 0.9522], ["H", "2a", 0.2122, 0.5157, 0.7459], ["H", "2a", 0.2767, 0.7194, 0.4218], ["H", "2a", 0.3692, 0.0625, 0.3793], ["H", "2a", 0.423, 0.2102, 0.7238], ["H", "2a", 0.4448, 0.5343, 0.4011], ["H", "2a", 0.4903, 0.214, 0.1959], ["O", "2a", 0.1045, 0.188, 0.4424], ["O", "2a", 0.2117, 0.9591, 0.5507], ["O", "2a", 0.2726, 0.5791, 0.3685], ["N", "2a", 0.3083, 0.8041, 0.4362], ["N", "2a", 0.4936, 0.8601, 0.363], ["Cl", "2a", 0.3806, 0.9789, 0.8942]], "relaxed_in": "r²SCAN+rVV10", "before_relaxation": {"source": "a measured one from the Crystallography Open Database", "space_group": "P2_1", "cell": {"a": 4.548, "b": 12.423, "c": 10.971, "beta": 91.9}, "sites": [["C", "2a", 0.0303, 0, 0.0956], ["C", "2a", 0.0355, 0.2935, 0.4016], ["C", "2a", 0.0552, 0.2824, 0.8871], ["C", "2a", 0.1164, 0.8242, 0.0209], ["C", "2a", 0.1409, 0.46, 0.8139], ["C", "2a", 0.1554, 0.9331, 0.0124], ["C", "2a", 0.1625, 0.8583, 0.5262], ["C", "2a", 0.188, 0.3171, 0.302], ["C", "2a", 0.1902, 0.3496, 0.8054], ["C", "2a", 0.2811, 0.1485, 0.3556], ["C", "2a", 0.3474, 0.2223, 0.2719], ["C", "2a", 0.3798, 0.3026, 0.7139], ["H", "2a", 0.0619, 0.0738, 0.0907], ["H", "2a", 0.0791, 0.2083, 0.8807], ["H", "2a", 0.128, 0.5461, 0.393], ["H", "2a", 0.1893, 0.3824, 0.2607], ["H", "2a", 0.2036, 0.7783, 0.9657], ["H", "2a", 0.2238, 0.5066, 0.7583], ["H", "2a", 0.2864, 0.7367, 0.4323], ["H", "2a", 0.3536, 0.0785, 0.3572], ["H", "2a", 0.405, 0.2283, 0.7119], ["H", "2a", 0.463, 0.5351, 0.406], ["H", "2a", 0.4722, 0.2135, 0.2072], ["O", "2a", 0.0944, 0.1892, 0.4377], ["O", "2a", 0.1928, 0.9561, 0.5474], ["O", "2a", 0.3022, 0.5798, 0.3764], ["N", "2a", 0.3066, 0.8052, 0.4399], ["N", "2a", 0.4882, 0.8613, 0.3633], ["Cl", "2a", 0.3615, 0.9858, 0.8962]]}}, "measured": ["Measured at an unlisted temperature: a = 4.548 Å, b = 12.423 Å, c = 10.971 Å and β = 91.90° (Jiang, Acta Crystallographica E, 2010; COD 2225253). The relaxed volume is 8.3% smaller. In the measured cell, the relaxed fractional coordinates put every atom but H within 0.16 Å of its measured place, and every H within 0.31 Å. A measured place of H is often rough, above all where it was found with X-rays, which hardly see H and put it too near the atom that it is bonded to."], "notes_on_the_results": {"notes": ["DFT reaches this structure both by itself and after a learned potential has taken the relaxation's first steps. No distortion of lower symmetry was looked for, except any that an order of spins or orbitals brings, so the crystal may be unstable against one.", "Its volume ends 8% smaller than in the measured structure from which it began. The calculation leaves out thermal and zero-point expansion.", "The strongest bonds, judged by their lengths, form separate C₁₂H₉O₂N₂Cl and H₂O groups, and the shortest contact between those is H–O at 1.78 Å. Between atoms other than H it is O–O at 2.79 Å.", "No moments survive from a start with parallel spins.", "The band gap is indirect, from the zone-boundary point k = (0.5, 0.5, 0) to the zone-boundary point k = (0, 0, 0.5). The least direct gap lies at a point near k = (0.44, 0, −0.04). Here k is in the reciprocal axes of the conventional cell."]}, "run_times": {"relaxation_and_ground_state": ["The learned potential PET-MAD, first guess at the structure, which DFT may not use (58 atoms): 45 s on 4 vCPUs (AMD EPYC).", "r²SCAN+rVV10 single point, 2 runs (58 atoms, 20 k-points, spin-polarised): 19 to 26 s each on 16 vCPUs (Intel Xeon).", "r²SCAN+rVV10 relaxation, 4 runs (58 atoms): from 13 s (20 k-points, 2 steps) to 49 s (20 k-points, 15 steps) on 16 vCPUs (Intel Xeon), summing to 1.9 min.", "r²SCAN+rVV10 single point with band energies, 3 runs (58 atoms, 20 k-points): from 23 s (bands at 19 k-points) to 34 s (bands at 27 k-points) on 16 vCPUs (Intel Xeon), summing to 82 s.", "Together these used 68 vCPU-minutes."]}}